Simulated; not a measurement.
{"material": "A free film of monoclinic (P2₁/c) HfO2 with (011) faces, 16 layers of cations thick, at its crystal's own lattice, bare", "series": ["A free film of monoclinic (P2₁/c) HfO2 with (011) faces, at its crystal's own lattice, bare. What changes is the thickness.", "A free film of a compound in the phase monoclinic (P2₁/c) with (011) faces, 16 layers of cations thick, at its crystal's own lattice, bare. What changes is the compound.", "A free film of HfO2 with faces that come from the fluorite cube's {110}, 16 layers of cations thick, at its crystal's own lattice, bare. What changes is the phase and its face."], "method": "Plane-wave PAW DFT in VASP 6.6.1, with static nuclei and a 600 eV cutoff, on a neutral periodic film of Hf32O64 with 14 Å of vacuum and a dipole correction. It was cut from the crystal's r²SCAN+rVV10 structure (indexed on a cell of 5.087, 5.183 and 5.249 Å at 90.0°, 99.3° and 90.0°), with a face of 5.087 × 7.377 Å at 83.4°. Energies are on a 3×1 k-mesh that is shifted off Γ. Levels are on a 2×2 one with Γ, which can miss a band's edge, and so are HSE06's energies, as differences from r²SCAN+rVV10's. One-shot HSE06 is HSE06's energy and levels on r²SCAN+rVV10's orbitals, without self-consistency. There is no vibrational energy, substrate or electrode. The learned potential PET-MAD, with an electrostatic term of ours, relaxed 408 arrangements of a face on 2 cuts of the crystal, with the inside held, and then 20 whole films. It also relaxed 7 starts made from the forms that like films take at another thickness or strain, in a smaller cell or in a like compound. With steps from PET-MAD, r²SCAN+rVV10 relaxed 1 structure. No larger cell was searched, and no other phase unless this film or a like one fell into it. Every atom was free, with no symmetry. The other functionals' values are single points on that structure and on its crystal's. By our own marks, a film keeps its phase if at most a twentieth of its middle layers' bonds break, as few are new, and as vectors they lie within 0.42 Å of the crystal's on average. A bond that moves by over 1.2 Å counts as broken.", "known_errors": ["r²SCAN+rVV10's bare surface energies, as means over Wulff shapes, against 17 measured on oxides, nearly all by calorimetry on powders: 28% off on average (our mark is 25%), and 7 are too large in size; the changes between them are 79% off (mark 50%), and 37 of 49 go the right way. This missed our marks. The measurements disagree too: monoclinic ZrO2 has 3.45 J/m² by its heat of solution (Radha et al., 2009), and 1.93 by that of adsorbing water (Drazin and Castro, 2015).", "r²SCAN+rVV10's shifts of the outer atoms, against 18 from diffraction on TiO2, Al2O3, MgO and ZnO: 64% off on average (our mark is 40%), and 12 are too large in size; 16 of 18 have the right sign. This missed our marks.", "The crystals' ionisation energies in HSE06, one-shot or self-consistent, against 9 from photoemission on oxides and GaN: 7% off on average (our mark is 10%), and 3 are too large in size; the changes between them are 71% off (mark 50%), and 24 of 27 go the right way. This missed our marks.", "A search with twice the effort, from another seed, found a lower form, by over 0.02 J/m², in 0 of 40 bare films that keep their phase. The largest gain was 0.00 J/m², or 0% of their mean surface energy.", "The records give the forms so found, but a film with no such start may have missed as much.", "In PBEsol, Quantum ESPRESSO's energies for each area differ from VASP's by 1.1% on average, in 82 of our bare films.", "On average over the 348 of our bare HfO2 films that had both, one-shot HSE06 differs from self-consistent HSE06 by 0.3% in the energy for each area, +0.05 eV (+0.6%) in the ionisation energy and +0.13 eV (+2.5%) in the gap.", "Another code, our DFT code, with its own PAW files, puts the polar, antipolar and tetragonal crystals' r²SCAN+rVV10 energies over the monoclinic's within 2.1 meV per cation of VASP's, and within 3.5%."], "thickness_at_the_crystal's_density_nm": 2.93, "r²SCAN+rVV10_phase": "Of the 112 bonds that its middle has as cut, it has broken 0, and it has made 0 new. As vectors they lie 0.01 Å from the crystal's. The coordination there is 6.8. So it keeps its phase.", "energies": {"about": "The film's energy over that of its crystal, for the area of its two faces, so it's their mean.", "surface_energy_J_per_m2": {"r²SCAN+rVV10": 1.984, "r²SCAN": 1.752, "PBEsol": 1.634, "LDA": 1.832, "one-shot HSE06": 1.616, "spread_as_percent_of_the_main_value": 19}, "the_compound's_usual_phase": "monoclinic (P2₁/c)", "the_film's_energy_over_that_phase's_crystal_meV_per_cation": {"r²SCAN+rVV10": 288.5, "r²SCAN": 254.7, "PBEsol": 237.6, "LDA": 266.4, "one-shot HSE06": 235.0}}, "r²SCAN+rVV10_stress": {"about": "The film's stress beyond its crystal's, as the mean of its two faces. It's positive where a face would shrink, and x is along the cell's first axis.", "surface_stress_N_per_m": {"xx": -1.57, "yy": 2.17, "xy": 0.33}}, "levels_eV": {"the_top's_vacuum_over_the_bottom's": {"r²SCAN+rVV10": 0.01, "r²SCAN": 0.01, "PBEsol": 0.01, "LDA": 0.01}, "about_the_edges": "Against the vacuum beside each face. The film's own edges are its last filled and first empty levels, wherever in the film they lie. The crystal's edges are those of the bulk, placed by the mean potential at the middle layers' cations, so they leave out surface states and confinement.", "the_film's_own_edges": {"r²SCAN+rVV10": {"top": {"ionisation_energy": 6.35, "electron_affinity": 1.86}, "bottom": {"ionisation_energy": 6.34, "electron_affinity": 1.85}, "gap": 4.49}, "one-shot HSE06": {"top": {"ionisation_energy": 7.11, "electron_affinity": 1.61}, "bottom": {"ionisation_energy": 7.1, "electron_affinity": 1.6}, "gap": 5.5}}, "the_crystal's_edges": {"r²SCAN+rVV10": {"top": {"ionisation_energy": 6.36, "electron_affinity": 1.8}, "bottom": {"ionisation_energy": 6.35, "electron_affinity": 1.8}, "gap": 4.56}, "one-shot HSE06": {"top": {"ionisation_energy": 7.09, "electron_affinity": 1.34}, "bottom": {"ionisation_energy": 7.09, "electron_affinity": 1.33}, "gap": 5.75}}}, "r²SCAN+rVV10_structure": {"about": "Coordinations are Hoppe's effective ones, with their weighted bond lengths. An anion's charge is Bader's, with its hydrogens'. A face's anions are those down to 1.2 Å under its outer layer of cations.", "space_group_within_0.05_A": "P-1", "its_cut_leaves_two_like_faces": true, "the_crystal": {"coordination": 6.8, "bond_A": 2.125, "bader_charge_e": 2.65, "anions": ["4 O on 3 cations at 2.08 Å, -1.30 e", "4 O on 4 cations at 2.19 Å, -1.35 e"]}, "layers_of_cations_from_the_top": {"coordination": [5.3, 6.4, 6.8, 6.8, 6.8, 6.8, 6.8, 6.8, 6.8, 6.8, 6.8, 6.8, 6.8, 6.8, 6.4, 5.3], "bond_A": [2.062, 2.12, 2.123, 2.127, 2.125, 2.125, 2.125, 2.125, 2.125, 2.125, 2.125, 2.125, 2.127, 2.123, 2.12, 2.062], "bader_charge_e": [2.58, 2.64, 2.65, 2.65, 2.65, 2.65, 2.65, 2.65, 2.65, 2.65, 2.65, 2.65, 2.65, 2.65, 2.64, 2.58]}, "spacings_between_them_A": [1.255, 2.269, 1.481, 2.158, 1.514, 2.142, 1.522, 2.14, 1.522, 2.142, 1.514, 2.158, 1.48, 2.269, 1.255], "their_changes_from_the_crystal's_percent": [-17.6, 6.0, -2.8, 0.8, -0.6, 0.1, -0.1, 0.0, -0.1, 0.1, -0.6, 0.8, -2.8, 6.0, -17.7], "each_face's_anions_and_any_foreign_ones_inside": {"top": ["1 O on 2 cations at 1.97 Å, -1.22 e", "4 O on 3 cations at 2.12 Å, -1.32 e"], "bottom": ["1 O on 2 cations at 1.97 Å, -1.22 e", "4 O on 3 cations at 2.11 Å, -1.32 e"]}, "cell_A": [[5.087, 0.0, 0.0], [0.849, 7.328, 0.0], [0.0, 0.0, 42.0]], "fractional_positions": {"O": "0.9159 0.4953 0.8333; 0.4921 0.1294 0.8299; 0.4089 0.6513 0.8263; 0.9035 0.8571 0.8092; 0.0644 0.1690 0.8029; 0.5764 0.3700 0.7837; 0.4644 0.8854 0.7801; 0.1027 0.5107 0.7768; 0.9770 0.9978 0.7464; 0.6123 0.6283 0.7424; 0.5064 0.1445 0.7390; 0.0072 0.3445 0.7188; 0.1591 0.6649 0.7165; 0.6552 0.8669 0.6967; 0.5519 0.3840 0.6938; 0.1826 0.0086 0.6898; 0.0624 0.4996 0.6588; 0.6958 0.1252 0.6550; 0.5908 0.6427 0.6518; 0.0893 0.8438 0.6315; 0.2414 0.1646 0.6299; 0.7386 0.3653 0.6098; 0.6347 0.8836 0.6066; 0.2669 0.5081 0.6028; 0.1467 0.9992 0.5716; 0.7788 0.6237 0.5678; 0.6749 0.1419 0.5646; 0.1729 0.3426 0.5443; 0.3242 0.6635 0.5429; 0.8222 0.8642 0.5226; 0.7182 0.3825 0.5194; 0.3505 0.0068 0.5156; 0.2303 0.4983 0.4844; 0.8626 0.1225 0.4806; 0.7585 0.6409 0.4774; 0.2565 0.8416 0.4571; 0.4079 0.1625 0.4557; 0.9059 0.3633 0.4354; 0.8019 0.8814 0.4322; 0.4341 0.5058 0.4284; 0.3141 0.9971 0.3972; 0.9463 0.6215 0.3934; 0.8425 0.1399 0.3902; 0.3399 0.3406 0.3700; 0.4916 0.6614 0.3685; 0.9902 0.8624 0.3482; 0.8855 0.3799 0.3450; 0.5187 0.0054 0.3412; 0.3989 0.4965 0.3102; 0.0295 0.1210 0.3062; 0.9263 0.6382 0.3033; 0.4224 0.8403 0.2834; 0.5743 0.1606 0.2812; 0.0753 0.3606 0.2610; 0.9693 0.8768 0.2575; 0.6047 0.5074 0.2536; 0.4791 0.9946 0.2232; 0.1175 0.6196 0.2199; 0.0055 0.1351 0.2163; 0.5176 0.3362 0.1971; 0.6783 0.6481 0.1909; 0.1731 0.8538 0.1738; 0.0895 0.3757 0.1701; 0.6659 0.0098 0.1667", "Hf": "0.2669 0.9225 0.8202; 0.2598 0.3892 0.8184; 0.7445 0.6217 0.7950; 0.7341 0.0958 0.7838; 0.3431 0.4243 0.7393; 0.3439 0.8788 0.7315; 0.8193 0.1297 0.7037; 0.8239 0.5880 0.6966; 0.4224 0.9212 0.6522; 0.4278 0.3798 0.6453; 0.9022 0.6283 0.6164; 0.9089 0.0874 0.6090; 0.5049 0.4201 0.5653; 0.5117 0.8785 0.5581; 0.9855 0.1276 0.5291; 0.9923 0.5861 0.5219; 0.5884 0.9190 0.4781; 0.5952 0.3775 0.4709; 0.0692 0.6266 0.4419; 0.0759 0.0850 0.4347; 0.6722 0.4178 0.3910; 0.6788 0.8768 0.3836; 0.1534 0.1253 0.3547; 0.1588 0.5839 0.3477; 0.7575 0.9171 0.3034; 0.7621 0.3754 0.2963; 0.2377 0.6263 0.2685; 0.2384 0.0808 0.2607; 0.8478 0.4094 0.2162; 0.8374 0.8834 0.2049; 0.3221 0.1160 0.1816; 0.3150 0.5826 0.1799"}}, "run_times": ["a crystal's r²SCAN+rVV10 relaxation in VASP, with steps from PET-MAD (12 atoms): 473 s on 16 vCPUs (AMD EPYC).", "a search of the faces with the learned potential PET-MAD, 3 runs (96 atoms): 145 to 175 s each on 16 vCPUs (AMD EPYC, Intel Xeon).", "a film's r²SCAN+rVV10 relaxation in VASP, with steps from PET-MAD (96 atoms): 1,763 s on 32 vCPUs (Intel Xeon).", "relaxations with the learned potential PET-MAD, 3 runs (96 atoms): 34 to 61 s each on 8 vCPUs (AMD EPYC).", "a film's single points in VASP, in r²SCAN+rVV10, r²SCAN, PBEsol and the LDA, with Bader's charges by critic2 (96 atoms): 2,056 s on 32 vCPUs (AMD EPYC).", "a film's one-shot HSE06 single point in VASP, after one in r²SCAN+rVV10 (96 atoms): 1,445 s on 32 vCPUs (AMD EPYC).", "a crystal's single points in VASP, in r²SCAN+rVV10, r²SCAN, PBEsol and the LDA, with Bader's charges by critic2 (12 atoms): 224 s on 8 vCPUs (AMD EPYC).", "a crystal's one-shot HSE06 single point in VASP, after one in r²SCAN+rVV10, 2 runs (12 atoms): 135 to 172 s each on 8 vCPUs (AMD EPYC).", "a crystal's single points in VASP, in r²SCAN+rVV10, r²SCAN, PBEsol and the LDA, with Bader's charges by critic2 (12 atoms): 176 s on 16 vCPUs (AMD EPYC)."]}